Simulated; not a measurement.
{"formula": "SrLaRh2Al4", "space_group": "Amm2", "property": "plasma frequency and Fermi velocity", "method": {"name": "r²SCAN", "program": "The DFT code and BoltzTraP2 26.3.1", "known_error": "In our tests on 28 metals, its plasma frequencies missed the measured ones by 13% in the median and were mostly too high, most of all in the magnets Fe and FeSn, at 1.7 and 2.6 times the measured."}, "notes": ["BoltzTraP2 interpolated the bands from 1446 irreducible k-points. The sums over the Fermi surface are at 300 K, without spin–orbit coupling. The plasma frequency is Drude's, unscreened. All electrons are taken to have one mean free path λ, which isn't calculated. Correlations that make electrons heavier are left out."], "values": {"plasma_frequency_eV": 3.56, "rms_fermi_velocity_1e5_m_per_s": 4.61, "resistivity_times_mean_free_path_1e-16_ohm_m2": 19.0, "lowest_plasma_frequency_eV": 3.03, "highest_plasma_frequency_eV": 4.07, "resistivity_times_mean_free_path_along_best_axis_1e-16_ohm_m2": 15.5, "resistivity_times_mean_free_path_along_worst_axis_1e-16_ohm_m2": 24.6}, "structure": {"cell": {"a": 7.329, "b": 4.234, "c": 10.918}, "sites": [["Sr", "2a", 0, 0, 0], ["La", "2b", 0.5, 0, 0.0992], ["Rh", "2a", 0, 0, 0.2679], ["Rh", "2b", 0.5, 0, 0.8396], ["Al", "4c", 0.1898, 0, 0.7281], ["Al", "4c", 0.3089, 0, 0.3726]], "relaxed_in": "r²SCAN", "starting_structure": "a calculated one from the Open Quantum Materials Database"}, "ground_state": {"method": "r²SCAN", "program": "dft", "energy_above_hull_meV_per_atom": 40, "magnetic_order": "none"}, "notes_on_the_results": {"notes": ["The plasma frequency is 4.07 eV along b, 3.50 along a and 3.03 along c, with a root mean square of 3.56. On their own k-mesh, these sums have 0.48 states per eV and atom at the Fermi level.", "The resistivity times λ is 15.5 × 10⁻¹⁶ Ω m² along b, 19.1 along a and 24.6 along c, with a harmonic mean of 19.0."]}, "run_times": {"this_property": ["r²SCAN single point with band energies (8 atoms, 300 k-points, bands at 102 k-points): 25 s on 4 vCPUs (AMD EPYC).", "r²SCAN single point with band energies, 6 runs (8 atoms, 300 k-points): from 11 s (bands at 228 k-points) to 29 s (bands at 1,446 k-points) on 16 vCPUs (AMD EPYC), summing to 95 s.", "BoltzTraP2, band interpolation and Boltzmann transport, 4 runs (8 atoms, 5 bands): from 4 s (102 irreducible k-points) to 14 s (1,446 irreducible k-points) on 4 vCPUs (AMD EPYC), summing to 26 s.", "Together these used 29 vCPU-minutes."]}}